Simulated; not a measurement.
{"property": "migration barrier, by several methods", "host": "BN", "host_structure": "zinc-blende", "defect": "interstitial Be", "charge": 2, "unpaired_electrons": 0, "definition": "The highest point of the lowest path that was found on which the guest can travel without end in at least one direction, counted from the defect's lowest form (a form is a relaxed local minimum), at a fixed charge and spin. As for diffusion in equilibrium, the path needn't pass through that form, though a guest that starts there has to get out of it first. The guest may take a host atom's site while that atom stays beside it (within 3.3 Å for the lowest form, unless the path has a lower one, and about 4.7 Å on the way, or 0.3 Å more in the larger cell). It leaves out the energy to form the defect, and any trapping at others. That path is r²SCAN's, for travel in all three dimensions. Only this charge was tried. It needn't be the stable one at a given Fermi level.", "in_every_method": "The structures are r²SCAN's, in fixed supercells on the host's r²SCAN lattice, and the other methods' values are at those. A method shares the doubts of those that it builds on. There is no zero-point, thermal or spin–orbit term, and the two functionals have no added dispersion term. The values are for supercells with no spin polarisation, and a state with opposite moments on two parts of the defect can be lower. A charged cell has a uniform background, and no correction, which would nearly cancel in a barrier.", "check_against_measurements": "Only the two functionals were set against measurements of anything like this defect. The search can miss a lower form or path, which no later method would mend, and a measured barrier can include trapping or be along a harder direction.", "methods": [{"method": "r²SCAN", "program": "dft", "how": "Plane-wave PAW DFT, on the host's r²SCAN lattice, with the supercell fixed and all atoms free. Forms were relaxed from many starts and joined by climbing-image elastic bands, in r²SCAN at 420 eV, in 128 sites with one mean-value k-point. The search then went on from its low forms and hops in 432 sites with the Γ point. In all it took 53 relaxations and 21 bands in r²SCAN. r²SCAN's barrier is from single points on the deciding structures, at 520 eV with one mean-value k-point. Those runs were made earlier, and aren't among the times below.", "known_error": "It missed 10 loosely measured barriers of interstitials, most in nitrides, by 0.43 eV on average (at worst 1.15 too low).", "barrier_eV": 1.92}, {"method": "HSE06", "program": "dft", "how": "r²SCAN's value, plus the change from r²SCAN to HSE06 in self-consistent single points, in 128 sites at 520 eV with one mean-value k-point.", "known_error": "With its own structures it did about as well as r²SCAN on those.", "barrier_eV": 1.94}, {"method": "RPA+ on r²SCAN's orbitals", "program": "dft", "how": "r²SCAN's value, plus the change from r²SCAN to exact exchange with random-phase correlation and a local short-range correction, evaluated once on r²SCAN's orbitals. That is for the whole cell of 128 sites at 500 eV, without the cores' correlation, at the one k-point (½, ½, 0).", "known_error": "It wasn't checked on this sort of defect, and was no nearer than r²SCAN to other guests' measured barriers. Another k-point moved its change by up to 0.24 eV in a test with a small gap, and by 0.03 or less in four others.", "barrier_eV": 1.97, "each_run_with_its_scf": ["12.9 minutes on 32 vCPUs, with 21 GiB", "11.5 minutes on 32 vCPUs, with 21 GiB"]}, {"method": "RPA+ on HSE06's orbitals", "program": "dft", "how": "HSE06's value, plus the change from HSE06 to exact exchange with random-phase correlation and a local short-range correction, evaluated once on HSE06's orbitals. That is for the whole cell of 128 sites at 500 eV, without the cores' correlation, at the one k-point (½, ½, 0).", "known_error": "It wasn't checked on this sort of defect, and was no nearer than r²SCAN to other guests' measured barriers. Other k-points moved its change by up to 0.05 eV in five hops in Si and Ge.", "barrier_eV": 1.97, "each_run_with_its_scf": ["14.2 minutes on 32 vCPUs, with 27 GiB", "17.3 minutes on 32 vCPUs, with 27 GiB"]}, {"method": "CCSD(T) embedded in RPA+", "program": "dft", "how": "The value in RPA+ on HSE06's orbitals, plus the change when coupled cluster with singles, doubles and perturbative triples replaces it for 56 electrons on and around 1 Be, 7 N and 7 B, in the same cell and at the same k-point. It keeps about 8 to 11 virtual natural orbitals for each occupied one, with an MP2 correction for more. The rest of the crystal stays in RPA+.", "known_error": "It wasn't checked on this sort of defect, and was no nearer than r²SCAN to other guests' measured barriers. A larger region or more virtual orbitals moved it by up to 0.03 eV in five simple closed-shell hops.", "barrier_eV": 1.99, "each_run_with_its_scf_and_rpa": ["45.7 minutes on 32 vCPUs, with 31 GiB", "48.5 minutes on 32 vCPUs, with 32 GiB"]}], "warnings_in_those_runs": {"correlation_precision": "With these settings, the correlated method runs partly below double precision."}, "structures": {"about": "r²SCAN's places in the smaller cell, in Å, of the atoms near the change, at the minimum and then at the saddle, where like atoms are paired by nearness. The saddle needn't lie beside the minimum, so the arrows needn't show a single hop, and an atom's periodic image may be nearer to the guest than the place that is shown. A star marks CCSD(T)'s region.", "unit_cell_ang": [[3.61, 0.0, 0.0], [0.0, 3.61, 0.0], [0.0, 0.0, 3.61]], "supercell_ang": [[0.0, 7.219, 7.219], [7.219, 0.0, 7.219], [7.219, 7.219, 0.0]], "atoms": ["Be* 0.00 0.00 0.00 → 0.54 0.54 -0.54", "N* -0.91 0.91 -0.91 → -0.94 0.91 -0.91", "N* 0.91 -0.91 -0.91 → 0.91 -0.94 -0.91", "N* 0.91 0.91 0.91 → 0.91 0.91 0.94", "N* -0.91 -0.91 0.91 → -0.90 -0.90 0.90", "B* 0.00 0.00 -1.93 → -0.06 -0.06 -2.01", "B* 1.93 0.00 0.00 → 2.01 -0.06 0.06", "B* 0.00 1.93 0.00 → -0.06 2.01 0.06", "B* -1.93 0.00 0.00 → -1.84 -0.02 0.02", "B* 0.00 0.00 1.93 → -0.02 -0.02 1.84", "B* 0.00 -1.93 0.00 → -0.02 -1.84 0.02", "B* 1.81 1.81 -1.81 → 1.82 1.81 -1.81", "N* 0.90 0.90 -2.72 → 0.89 0.89 -2.72", "N* 0.90 2.72 -0.90 → 0.89 2.72 -0.89", "N* 2.72 0.90 -0.91 → 2.72 0.89 -0.89", "B -1.83 1.83 -1.83 → -1.83 1.83 -1.83", "B 1.84 -1.84 -1.83 → 1.83 -1.83 -1.83", "B 1.84 1.83 1.83 → 1.84 1.83 1.83", "N -0.91 0.90 2.72 → -0.90 0.90 2.71", "N -0.91 2.72 0.91 → -0.93 2.75 0.93", "N 2.72 -0.91 0.91 → 2.75 -0.93 0.93", "N 0.90 -0.91 2.72 → 0.90 -0.91 2.71", "N -2.72 0.90 0.91 → -2.71 0.90 0.90", "N -0.91 -0.91 -2.72 → -0.93 -0.94 -2.75", "N -2.72 -0.91 -0.91 → -2.71 -0.91 -0.90", "N -0.91 -2.72 -0.91 → -0.90 -2.71 -0.90", "N 0.90 -2.72 0.91 → 0.90 -2.71 0.90", "B -1.81 1.81 1.81 → -1.82 1.80 1.83", "B -1.81 -1.81 -1.81 → -1.82 -1.83 -1.80", "B 1.81 -1.81 1.81 → 1.80 -1.83 1.83", "B -1.83 -1.84 1.83 → -1.81 -1.81 1.81"]}, "run_times": ["r²SCAN single point, in the DFT code, 2 runs (129 atoms): 9 s each on 16 vCPUs (AMD EPYC).", "HSE06 single point, in the DFT code, 2 runs (129 atoms): 29 s each on 16 vCPUs (AMD EPYC).", "RPA+ single point on r²SCAN's orbitals, in the DFT code, 2 runs (129 atoms): 689 to 779 s each on 32 vCPUs (AMD EPYC).", "RPA+ single point on HSE06's orbitals, in the DFT code, 2 runs (129 atoms): 854 to 1,041 s each on 32 vCPUs (AMD EPYC).", "CCSD(T) within RPA+ single point on HSE06's orbitals, in the DFT code, 2 runs (129 atoms): 2,745 to 2,913 s each on 32 vCPUs (AMD EPYC, Intel Xeon)."]}